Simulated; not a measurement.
{"formula": "VFeCoNi", "space_group": "Pmmm", "property": "orbital make-up of the electronic states", "method": {"name": "r²SCAN, with Löwdin's projections of the states", "program": "our DFT code", "known_error": "In our tests on 61 crystals, our DFT code and VASP agreed within 0.05 eV on a centre and 1 point on a share nine times in ten, but another choice of orbitals often changes a share by 10 to 60% of itself, and typically moves a centre by 0.1 eV, or by 0.3 for an early metal's d and 0.7 for a metal's p."}, "notes": ["Our DFT code projects the states on free atoms' orbitals, made orthogonal by Löwdin's method, and our own script averages over energy, so counts and shares are approximate.", "A shell's centre is the mean energy of the middle 80% of its filled states, over all its element's atoms, and its marks are the means around their 10% and 90% points. Its count includes its share of the bonds, so a formally empty shell has one too.", "Energies are from the Fermi level, and states are counted down to −12 eV, or −17 for V 3d. A shell may have gaps between its marks, so its centre is a mean and needn't be a level. Weight in a distant band can pull a mark far out, and the centre too.", "Densities of states are of both spins, and are converged to about 5%, except beside narrow peaks and in dips. Those at the Fermi level are averaged over about 0.1 eV, so beside a steep edge they take in its tail.", "The rest of the states lies in shells that aren't named, such as most elements' outer s, or in no orbital, as between the atoms. Most metals' empty p shells aren't projected on, so their neighbours' counts and shares take in part of that weight.", "The remaining notes are on the crystal's structure and ground state.", "r²SCAN puts the magnetic metals Cr, Fe and Co too low in energy beside many of their compounds, so one that has been made can seem unstable, most of all where that element is among its competing phases.", "r²SCAN can give a metal moments that are too large, or that the real one lacks, and can choose the wrong order."], "structure": {"cell": {"a": 3.584, "b": 3.532, "c": 3.57}, "sites": [["V", "1a", 0, 0, 0], ["Fe", "1d", 0.5, 0, 0.5], ["Co", "1f", 0.5, 0.5, 0], ["Ni", "1g", 0, 0.5, 0.5]], "relaxed_in": "r²SCAN", "starting_structure": "a calculated one from the Alexandria database"}, "values": {"filled_shells": {"V 3d": {"electrons_per_atom": 3.9, "centre_eV": -2.65, "lower_mark_eV": -4.7, "upper_mark_eV": -0.7}, "Fe 3d": {"electrons_per_atom": 6.7, "centre_eV": -3.05, "lower_mark_eV": -4.8, "upper_mark_eV": -1.0}, "Co 3d": {"electrons_per_atom": 7.9, "centre_eV": -2.44, "lower_mark_eV": -4.3, "upper_mark_eV": -0.8}, "Ni 3d": {"electrons_per_atom": 8.8, "centre_eV": -2.4, "lower_mark_eV": -4.2, "upper_mark_eV": -1.0}}, "states_at_the_fermi_level_per_eV_per_atom": 0.44, "mean_states_per_eV_per_atom_in_ranges_from_the_fermi_level": {"−1.5 to 0 eV": 1.11, "−0.3 to 0 eV": 0.48, "0 to 0.3 eV": 0.39, "0 to 1.5 eV": 1.31}, "shares_at_the_fermi_level_percent": {"Co 3d": 29, "V 3d": 28, "Fe 3d": 21, "Ni 3d": 15, "the rest": 8}, "states_at_the_fermi_level_per_eV_per_atom_of_its_element": {"V 3d": 0.49, "Fe 3d": 0.37, "Co 3d": 0.51, "Ni 3d": 0.26}}, "ground_state": {"method": "r²SCAN", "program": "our DFT code", "energy_above_hull_meV_per_atom": 83, "magnetic_order": "ferrimagnetic"}, "notes_on_the_results": {"notes": ["Within 1.5 eV of the Fermi level the density of states, per eV and atom and averaged over about 0.1 eV, is highest (2.35) at +0.95 eV. Within 1.5 eV of the Fermi level it is lowest (0.36) at +0.25 eV."]}, "run_times": {"this_property": ["Our DFT code, r²SCAN single point with density of states (4 atoms, 10×10×10 k-mesh, 6,156-point k-mesh for the density of states, spin-polarised): 32 s on 16 vCPUs (AMD EPYC)."]}}